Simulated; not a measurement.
{"formula": "Cu2MgSiSe4", "space_group": "Pmn2_1", "property": "refractive index and optical absorption", "method": {"name": "r²SCAN by independent particles, moved to HSE06's gap, without excitons, local fields, phonons or spin–orbit coupling", "program": "dft", "known_error": "In our tests on 54 crystals with direct gaps over 1.2 eV, it missed the refractive index measured below the gap by 3% on average, while Abbe numbers were about a quarter too high, and absorption near the edge was often only half the measured."}, "notes": ["The onsets share the error of HSE06's gap. In our tests on 80 compounds of Cu or Ag, HSE06 missed the measured gap by 0.35 eV on average, and was usually too narrow.", "The remaining notes are on the crystal's structure and ground state.", "r²SCAN puts Cu's and Ag's filled d levels too high, so such a compound's gap is typically 0.6 to 1.1 eV too narrow, and can close."], "caution": "Some of these results are doubtful; see the notes after them.", "structure": {"cell": {"a": 7.955, "b": 6.782, "c": 6.514}, "sites": [["Cu", "4b", 0.2475, 0.1769, 0], ["Mg", "2a", 0, 0.3461, 0.4891], ["Si", "2a", 0, 0.6764, 0.9915], ["Se", "2a", 0, 0.3532, 0.887], ["Se", "2a", 0, 0.6966, 0.3441], ["Se", "4b", 0.2315, 0.8408, 0.8679]], "relaxed_in": "r²SCAN", "starting_structure": "a measured one from the Crystallography Open Database"}, "values": {"refractive_index_at_long_wavelengths": 2.55, "electronic_permittivity": 6.53, "refractive_index_at_589_nm": 2.8, "refractive_index_at_589_nm_by_polarisation": {"along a": 2.76, "along b": 2.82, "along c": 2.82}, "birefringence_at_long_wavelengths": 0.074, "birefringence_at_589_nm": 0.062, "abbe_number": null, "onset_of_direct_absorption_at_1_per_μm_eV": 2.3, "onset_above_band_gap_eV": 0.19, "onset_of_direct_absorption_at_10_per_μm_eV": 3.28, "direct_absorption_at_589_nm_per_μm": 0.12, "efficiency_of_an_ideal_solar_cell_0.5_μm_thick_by_direct_absorption_percent": 16.2}, "ground_state": {"method": "r²SCAN", "program": "dft", "energy_above_hull_meV_per_atom": 14, "magnetic_order": "none"}, "notes_on_the_results": {"notes": ["Every transition is moved up by 0.76 eV, which makes the least direct gap 2.10 eV, as in HSE06. That is also its band gap.", "The transition across r²SCAN's least direct gap, at Γ, is allowed: its Kane energy 2|p|²/m is 1.3 eV, as a mean over polarisations (3.8 along a, 0.00 along b and 0.00 along c).", "Some polarisation reaches 1 per μm at 2.14 eV, and at 2.34 eV all of them do, a spread of 0.20 eV. By axis, it is first reached at 2.14 eV along a, 2.34 eV along b and 2.32 eV along c.", "Up to 9 eV, the mean ε₂, smoothed, has peaks of 8.5 at 4.3 eV and 9.5 at 7.1 eV.", "Light of 589 nm lies above the direct gap, so the index there is the real part of a complex one, which we haven't tested and which can change fast with the wavelength. The mean index rises by 0.1859 from 656 to 486 nm, for an Abbe number of 9.7, which doesn't count, since the crystal absorbs at or near those wavelengths.", "Sunlight (AM1.5G) offers 12.4 mA/cm² above the band gap of 2.10 eV, of which a film 500 nm thick on a mirror, with no reflection at its front, absorbs 9.8. With only the radiative loss of a perfect absorber with that gap, a film's efficiency would be 16.2%."]}, "run_times": {"this_property": ["HSE06 single point with band energies (16 atoms, 54 k-points, bands at 1 k-point): 8.7 min on 16 vCPUs (AMD EPYC).", "r²SCAN single point with independent-particle optics, 2 runs (16 atoms, 48 k-points): 50 s (1 k-point for the optics, 24 empty bands) and 18 min (67 empty bands) on 4 vCPUs (Intel Xeon).", "Together these used 3.6 vCPU-hours."]}}